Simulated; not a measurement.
{"formula": "AgBiOS", "space_group": "P4/nmm", "property": "band gap under pressure", "method": {"name": "r²SCAN, from cells of slightly less and more volume with the shape and atoms relaxed, at 0 K", "program": "dft", "known_error": "In our tests of r²SCAN on nine mostly stiff crystals without moments, the gap's dE/d ln V was on average 1.0 eV from the measured one and its dE/dP 7 meV per GPa, though a soft crystal's error per GPa can be many times that."}, "notes": ["The slopes leave out spin–orbit coupling, which can change them.", "The remaining notes are on the crystal's structure and ground state.", "r²SCAN puts Cu's and Ag's filled d levels too high, so such a compound's gap is typically 0.6 to 1.1 eV too narrow, and can close.", "With spin–orbit coupling a gap in r²SCAN is usually too narrow, so it needn't be nearer the real one than the gap without."], "values": {"gap_slope_with_pressure_meV_per_GPa": 17.0, "gap_slope_with_log_volume_eV": -1.44, "least_direct_gap_slope_with_log_volume_eV": -3.71, "hydrostatic_bulk_modulus_GPa": 84.6}, "structure": {"origin_choice": 2, "cell": {"a": 3.941, "c": 9.201}, "sites": [["Ag", "2a", 0.75, 0.25, 0], ["Bi", "2c", 0.25, 0.25, 0.3648], ["O", "2b", 0.75, 0.25, 0.5], ["S", "2c", 0.25, 0.25, 0.8015]], "relaxed_in": "r²SCAN", "starting_structure": "a calculated one, made by putting other elements into a structure from the Materials Project or the Crystallography Open Database and relaxing it with the learned potential PET-OMat"}, "ground_state": {"method": "r²SCAN", "program": "dft", "energy_above_hull_meV_per_atom": 11, "band_gap_eV": 0.9, "band_gap_with_spin_orbit_eV": 0.68, "magnetic_order": "none"}, "notes_on_the_results": {"notes": ["With 2% less and more volume (steps of 0.02 in ln V), and the shape and atoms relaxed, the pressure changes by +1.77 and −1.61 GPa, which is a bulk modulus of 84.6 GPa. Each 1% of volume changes a by 0.24% and c by 0.53%.", "The r²SCAN gap changes by +28 meV when squeezed and by −29 meV when stretched, so dE/d ln V is −1.44 eV and dE/dP is 17.0 meV per GPa.", "The least direct gap changes by +73 meV when squeezed and by −75 meV when stretched, so its dE/d ln V is −3.71 eV and its dE/dP is 43.9 meV per GPa.", "The remaining notes are on the crystal's structure and ground state.", "The crystal lies 11 meV per atom above another structure of this formula, one from our own calculations in space group Pcca."]}, "run_times": {"this_property": ["r²SCAN relaxation in a fixed cell, 7 runs (8 atoms, 256 k-points): from 13 s (1 step) to 27 s (3 steps) on 4 vCPUs (AMD EPYC), summing to 2.2 min.", "r²SCAN single point with band energies, 3 runs (8 atoms, bands at 26 k-points): from 10 s to 11 s (both of those: 192 k-points) on 4 vCPUs (AMD EPYC), summing to 31 s.", "Together these used 11 vCPU-minutes."]}}